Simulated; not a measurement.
{"formula": "SnV2O7", "space_group": "Pa-3", "property": "dielectric response", "method": {"name": "r²SCAN perturbation theory, at 0 K", "program": "dft", "known_error": "In our tests against measurements, in r²SCAN, electronic permittivities under 5, in transition metals' compounds, were typically 10% off (4 crystals), and static ones under 20 were 4% off (85, mostly measured at room temperature)."}, "notes": ["The indices and the reflectance, at normal incidence, hold well below the gap and above the vibrations, and the polarisability is by Clausius and Mossotti's relation.", "Tensors have x along a and y in the plane of a and b, and a Born tensor is that of the atom at its site's listed position, with a row for each direction of the field. An element's sites are numbered in the structure's order.", "The listed frequencies are harmonic, at Γ and transverse, with each degenerate set given once. Stability away from Γ wasn't calculated.", "The values leave out spin–orbit coupling.", "The remaining notes are on the crystal's structure and ground state.", "In our tests on thirteen oxides of pentavalent V, the gap in r²SCAN was from 13% narrower than the measured one to 30% wider, and more often wider."], "values": {"static_permittivity": 8.72, "electronic_permittivity": 3.47, "ionic_permittivity": 5.26, "refractive_index": 1.86, "principal_refractive_indices": [1.862, 1.862, 1.862], "birefringence": 0.0, "reflectance_below_the_gap": 0.091, "electronic_polarisability_Å3_per_formula_unit": 18.2, "static_permittivity_tensor": [[8.72, 0, 0], [0, 8.72, 0], [0, 0, 8.72]], "electronic_permittivity_tensor": [[3.47, 0, 0], [0, 3.47, 0], [0, 0, 3.47]], "born_charges_e": [{"site": "Sn", "mean": 6.03, "tensor": [[6.03, 0.7, -0.74], [-0.74, 6.03, 0.7], [0.7, -0.74, 6.03]]}, {"site": "V", "mean": 4.23, "tensor": [[4.23, 0.31, 0.01], [0.01, 4.23, 0.31], [0.31, 0.01, 4.23]]}, {"site": "O1", "mean": -2.17, "tensor": [[-2.17, -1.75, -1.78], [-1.78, -2.17, -1.75], [-1.75, -1.78, -2.17]]}, {"site": "O2", "mean": -2.06, "tensor": [[-1.12, -0.67, 0.29], [-0.97, -4.07, 0.68], [0.17, 0.49, -0.97]]}], "infrared_active_frequencies_cm-1": [63, 84, 107, 145, 160, 208, 252, 260, 309, 318, 376, 407, 410, 779, 894, 902, 1006], "permittivity_that_each_adds": [0.12, 0.35, 0.5, 0.29, 0.04, 0.37, 0.55, 1.26, 0.03, 0.07, 0.13, 0.0, 0.07, 0.49, 0.89, 0.07, 0.0], "other_optical_frequencies_cm-1": [56, 58, 96, 99, 126, 162, 185, 186, 201, 236, 239, 239, 247, 264, 264, 275, 313, 352, 374, 374, 393, 406, 495, 501, 782, 825, 833, 899, 984, 1004, 1023, 1055], "highest_polar_longitudinal_frequency_cm-1": 1046}, "structure": {"cell": {"a": 8.77}, "sites": [["Sn", "4a", 0, 0, 0], ["V", "8c", 0.3839, 0.3839, 0.3839], ["O", "4b", 0.5, 0.5, 0.5], ["O", "24d", 0.0616, 0.7011, 0.4033]], "relaxed_in": "r²SCAN", "starting_structure": "a calculated one from the Materials Project"}, "ground_state": {"method": "r²SCAN", "program": "dft", "energy_above_hull_meV_per_atom": 0, "magnetic_order": "none"}, "notes_on_the_results": {"notes": ["Of the 5.26 that the ions add to the mean permittivity, 1.26 comes from the vibration at 260 cm⁻¹ (kinetic energy 66% O and 24% Sn), 0.89 from that at 894 cm⁻¹ (73% O and 27% V) and 0.55 from that at 252 cm⁻¹ (67% O and 27% Sn). The lowest vibration that adds 0.1 or more is at 63 cm⁻¹ (53% O, 23% V and 23% Sn), and adds 0.12. The polar vibrations' mean frequency, weighted by what each adds and taken over inverse squares, is 171 cm⁻¹.", "The lowest optical vibration's kinetic energy is 54% O, 25% Sn and 22% V, and the highest one's 80% O and 20% V.", "The structure's symmetry forbids piezoelectricity."]}, "run_times": {"this_property": ["r²SCAN DFPT Γ-point phonons, permittivity and Born charges with their ground state (40 atoms, 3×3×3 k-mesh, further k-points of its own for the field's response): 8.6 min on 4 vCPUs (Intel Xeon 6975P-C)."]}}